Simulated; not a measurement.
{"material": "Sc(0001) on PdSi(011) (MnP structure)", "family": "metal films on ceramics with which they would react", "design": {"metal": "Sc(0001)", "substrate": "PdSi(011)"}, "interface": "Sc(0001) on PdSi(011) (MnP structure)", "metal_structure": "hcp", "model": "A clean film on a clean face, at 0 K. It is strained to a common cell with at least six of its atoms to a layer, and never to a smaller one or a multiple of that, even where the two lattices match, so it usually meets the face at many different sites. The work of adhesion is the work to part them, or twice the metal's surface energy if that is less. The contact angle follows from it by the Young–Dupré equation.", "method": "r²SCAN+rVV10 with PAW at 450 eV, in the DFT code. The learned potential PET-MAD searched for the face's reconstruction and the film's placing, and DFT relaxed the lowest that it found, with the ceramic's lower half held and the film's outer layers rigid. There is no dipole correction. Each material's crystal and surface energy, and an insulator's band edges, were calculated once beforehand, and aren't among this design's timed runs.", "check_against_measurements": {"summary": "This method failed its check. On 45 pairs that would react, changes in the work of adhesion were 1.3 J/m² from those of liquid drops, mostly read at second hand, where 0.45 was allowed and predicting none gives 0.94. Under half of the large changes had the right sign. The drops' works were divided by 0.78, for temperature. A real drop lies on the products of its reaction, while this film lies on the unreacted crystal. The angle was not scored, and the height and any barrier are unchecked.", "properties": {}}, "known_limit": "The work to part is the strained film's, while the metal's surface energy is the unstrained one. The contact angle, the cap on the work of adhesion and any interface energy therefore mix the two, and may be biased where the strain changes the film's area by over 5%, as it does in this cell. The size of that bias wasn't calculated.", "warnings": ["To fit the cell, the film is strained by over 7% in one direction, far more than a thick film would hold. The work to part is that strained film's, while the metal's surface energy, which sets the contact angle and caps the work of adhesion, is the unstrained one."], "caution": "Some of these results are doubtful; see the notes after them.", "work_of_adhesion_J_per_m2": 3.0, "work_to_part_J_per_m2": 3.88, "work_to_part_before_sides_relax_J_per_m2": 4.27, "work_to_part_by_PET_MAD_J_per_m2": 3.39, "given_back_as_sides_relax_J_per_m2": {"film": 0.25, "ceramic": 0.13}, "contact_angle_degrees": 0, "metal_surface_energy_J_per_m2": 1.5, "ceramic_surface_energy_mean_of_both_faces_J_per_m2": 1.44, "first_layer_above_highest_ceramic_atom_angstrom": 1.57, "first_layer_to_nearest_ceramic_atom": {"Sc–Si": {"least_angstrom": 2.68, "mean_angstrom": 2.75, "film_atoms": 13, "film_atoms_near_the_least": 13, "near_means_within_angstrom": 0.35}, "Sc–Pd": {"least_angstrom": 2.63, "mean_angstrom": 3.01, "film_atoms": 13, "film_atoms_near_the_least": 7, "near_means_within_angstrom": 0.35}}, "in_the_top_angstrom_of_a_cell_of_the_bare_face": "2 Si and 2 Pd", "area_angstrom2": 117.5, "film_principal_strains": [0.0403, -0.0892], "angle_as_laid_between_film_shortest_in_plane_bond_and_face_shortest_repeat_degrees": 28.4, "k_mesh": [5, 1, 1], "crystals": ["PdSi is indexed in Pnma, with a = 5.577 Å, b = 3.423 Å, c = 6.132 Å, as DFT relaxed it. It started from the Crystallography Open Database's entry 1527349, which PET-MAD relaxed first."], "structure_relaxed_by_PET_MAD": {"cell_angstrom": [[5.577, 0.0, 0.0], [0.0, 21.068, 0.0], [0.0, 0.0, 28.462]], "elements": ["Si", "Si", "Si", "Si", "Si", "Si", "Pd", "Pd", "Pd", "Pd", "Pd", "Pd", "Pd", "Pd", "Pd", "Pd", "Pd", "Pd", "Si", "Si", "Si", "Si", "Si", "Si", "Si", "Si", "Si", "Si", "Si", "Si", "Pd", "Pd", "Pd", "Pd", "Pd", "Pd", "Pd", "Pd", "Pd", "Pd", "Pd", "Pd", "Si", "Si", "Si", "Si", "Si", "Si", "Si", "Si", "Si", "Si", "Si", "Si", "Pd", "Pd", "Pd", "Pd", "Pd", "Pd", "Pd", "Pd", "Pd", "Pd", "Pd", "Pd", "Si", "Si", "Si", "Si", "Si", "Si", "Sc", "Sc", "Sc", "Sc", "Sc", "Sc", "Sc", "Sc", "Sc", "Sc", "Sc", "Sc", "Sc", "Sc", "Sc", "Sc", "Sc", "Sc", "Sc", "Sc", "Sc", "Sc", "Sc", "Sc", "Sc", "Sc", "Sc", "Sc", "Sc", "Sc", "Sc", "Sc", "Sc", "Sc", "Sc", "Sc", "Sc", "Sc", "Sc", "Sc", "Sc", "Sc", "Sc", "Sc", "Sc", "Sc", "Sc", "Sc", "Sc", "Sc", "Sc", "Sc"], "positions_angstrom": [[4.635, 6.199, 5.5], [4.635, 13.222, 5.5], [4.635, 20.245, 5.5], [3.731, 2.688, 5.5], [3.731, 9.711, 5.5], [3.731, 16.734, 5.5], [5.573, 1.294, 6.296], [5.573, 8.316, 6.296], [5.573, 15.339, 6.296], [2.793, 4.805, 6.297], [2.793, 11.828, 6.297], [2.793, 18.851, 6.297], [5.515, 4.104, 6.508], [5.515, 11.127, 6.508], [5.515, 18.15, 6.508], [2.851, 0.593, 6.507], [2.851, 7.616, 6.507], [2.851, 14.638, 6.507], [0.992, 6.2, 7.184], [0.992, 13.223, 7.184], [0.992, 20.246, 7.184], [1.798, 2.689, 7.184], [1.798, 9.712, 7.184], [1.798, 16.735, 7.184], [4.572, 0.63, 8.362], [4.572, 7.652, 8.362], [4.572, 14.675, 8.362], [3.793, 4.141, 8.362], [3.793, 11.164, 8.362], [3.793, 18.186, 8.362], [0.02, 2.733, 9.105], [0.02, 9.756, 9.105], [0.02, 16.779, 9.105], [2.768, 6.244, 9.105], [2.768, 13.267, 9.105], [2.768, 20.29, 9.105], [5.559, 5.611, 9.491], [5.561, 12.627, 9.468], [5.556, 19.641, 9.441], [2.795, 2.112, 9.434], [2.817, 9.125, 9.463], [2.807, 16.135, 9.45], [0.934, 0.697, 10.166], [1.01, 7.722, 10.2], [0.989, 14.729, 10.206], [1.793, 4.202, 10.241], [1.803, 11.221, 10.229], [1.798, 18.235, 10.188], [4.612, 2.204, 11.333], [4.629, 9.235, 11.361], [4.604, 16.207, 11.33], [3.786, 5.702, 11.367], [3.783, 12.718, 11.352], [3.766, 19.7, 11.311], [0.059, 4.284, 12.22], [0.059, 11.309, 12.157], [0.028, 18.285, 12.08], [2.692, 0.684, 11.92], [2.807, 7.823, 12.148], [2.763, 14.797, 12.101], [-0.074, 0.11, 12.347], [0.023, 7.19, 12.362], [-0.028, 14.176, 12.374], [2.832, 3.617, 12.348], [2.855, 10.687, 12.389], [2.817, 17.672, 12.338], [0.944, 2.216, 13.354], [1.071, 9.259, 13.2], [1.05, 16.248, 13.176], [1.828, 5.772, 13.168], [1.781, 12.777, 13.194], [1.714, 19.75, 13.173], [5.234, 24.228, 15.645], [3.738, 22.592, 14.198], [6.673, 21.29, 15.274], [4.324, 26.993, 14.445], [2.149, 25.146, 15.229], [4.252, 30.347, 14.577], [7.036, 28.566, 15.221], [4.198, 33.779, 14.508], [6.996, 32.087, 15.2], [4.171, 37.22, 14.402], [6.952, 35.569, 15.228], [4.141, 40.564, 14.396], [6.954, 38.989, 15.235], [5.948, 26.184, 17.74], [3.319, 24.344, 17.901], [6.404, 22.808, 17.981], [5.359, 29.335, 17.697], [3.075, 27.46, 17.601], [4.9, 32.442, 17.514], [2.447, 30.678, 17.717], [4.517, 35.67, 17.406], [1.98, 33.976, 17.817], [4.229, 38.954, 17.33], [7.189, 37.306, 17.88], [3.91, 21.223, 17.287], [6.84, 40.62, 17.908], [5.2, 24.206, 20.37], [2.626, 22.585, 20.37], [5.629, 20.965, 20.37], [4.771, 27.447, 20.37], [2.197, 25.827, 20.37], [4.342, 30.689, 20.37], [7.345, 29.068, 20.37], [3.913, 33.93, 20.37], [6.916, 32.309, 20.37], [3.484, 37.171, 20.37], [6.487, 35.55, 20.37], [3.055, 40.412, 20.37], [6.058, 38.792, 20.37], [5.915, 25.827, 22.962], [3.341, 24.206, 22.962], [6.344, 22.585, 22.962], [5.486, 29.068, 22.962], [2.912, 27.447, 22.962], [5.057, 32.309, 22.962], [2.483, 30.689, 22.962], [4.628, 35.55, 22.962], [2.054, 33.93, 22.962], [4.199, 38.792, 22.962], [7.202, 37.171, 22.962], [3.77, 20.965, 22.962], [6.773, 40.412, 22.962]]}, "structure_relaxed_by_DFT": {"cell_angstrom": [[5.577, 0.0, 0.0], [0.0, 21.068, 0.0], [0.0, 0.0, 28.462]], "elements": ["Si", "Si", "Si", "Si", "Si", "Si", "Pd", "Pd", "Pd", "Pd", "Pd", "Pd", "Pd", "Pd", "Pd", "Pd", "Pd", "Pd", "Si", "Si", "Si", "Si", "Si", "Si", "Si", "Si", "Si", "Si", "Si", "Si", "Pd", "Pd", "Pd", "Pd", "Pd", "Pd", "Pd", "Pd", "Pd", "Pd", "Pd", "Pd", "Si", "Si", "Si", "Si", "Si", "Si", "Si", "Si", "Si", "Si", "Si", "Si", "Pd", "Pd", "Pd", "Pd", "Pd", "Pd", "Pd", "Pd", "Pd", "Pd", "Pd", "Pd", "Si", "Si", "Si", "Si", "Si", "Si", "Sc", "Sc", "Sc", "Sc", "Sc", "Sc", "Sc", "Sc", "Sc", "Sc", "Sc", "Sc", "Sc", "Sc", "Sc", "Sc", "Sc", "Sc", "Sc", "Sc", "Sc", "Sc", "Sc", "Sc", "Sc", "Sc", "Sc", "Sc", "Sc", "Sc", "Sc", "Sc", "Sc", "Sc", "Sc", "Sc", "Sc", "Sc", "Sc", "Sc", "Sc", "Sc", "Sc", "Sc", "Sc", "Sc", "Sc", "Sc", "Sc", "Sc", "Sc", "Sc"], "positions_angstrom": [[4.635, 6.199, 5.5], [4.635, 13.222, 5.5], [4.635, 20.245, 5.5], [3.731, 2.688, 5.5], [3.731, 9.711, 5.5], [3.731, 16.734, 5.5], [5.573, 1.294, 6.296], [5.573, 8.316, 6.296], [5.573, 15.339, 6.296], [2.793, 4.805, 6.297], [2.793, 11.828, 6.297], [2.793, 18.851, 6.297], [5.515, 4.104, 6.508], [5.515, 11.127, 6.508], [5.515, 18.15, 6.508], [2.851, 0.593, 6.507], [2.851, 7.616, 6.507], [2.851, 14.638, 6.507], [0.992, 6.2, 7.184], [0.992, 13.223, 7.184], [0.992, 20.246, 7.184], [1.798, 2.689, 7.184], [1.798, 9.712, 7.184], [1.798, 16.735, 7.184], [4.572, 0.63, 8.362], [4.572, 7.652, 8.362], [4.572, 14.675, 8.362], [3.793, 4.141, 8.362], [3.793, 11.164, 8.362], [3.793, 18.186, 8.362], [0.02, 2.733, 9.105], [0.02, 9.756, 9.105], [0.02, 16.779, 9.105], [2.768, 6.244, 9.105], [2.768, 13.267, 9.105], [2.768, 20.29, 9.105], [5.56, 5.609, 9.474], [5.561, 12.624, 9.443], [5.552, 19.64, 9.417], [2.796, 2.115, 9.42], [2.819, 9.125, 9.44], [2.807, 16.133, 9.433], [0.935, 0.697, 10.171], [1.011, 7.723, 10.207], [0.988, 14.727, 10.221], [1.797, 4.205, 10.277], [1.809, 11.224, 10.244], [1.798, 18.237, 10.2], [4.61, 2.233, 11.342], [4.629, 9.271, 11.351], [4.596, 16.23, 11.329], [3.798, 5.726, 11.362], [3.783, 12.748, 11.344], [3.762, 19.731, 11.313], [0.07, 4.319, 12.258], [0.056, 11.343, 12.162], [0.021, 18.309, 12.09], [2.681, 0.719, 11.955], [2.819, 7.86, 12.155], [2.763, 14.824, 12.13], [-0.091, 0.132, 12.359], [0.026, 7.238, 12.392], [-0.044, 14.209, 12.408], [2.874, 3.645, 12.406], [2.871, 10.73, 12.434], [2.826, 17.699, 12.373], [0.952, 2.238, 13.307], [1.085, 9.304, 13.182], [1.049, 16.279, 13.164], [1.834, 5.807, 13.154], [1.761, 12.806, 13.197], [1.707, 19.774, 13.156], [5.2, 24.321, 15.532], [3.718, 22.584, 14.236], [6.631, 21.314, 15.254], [4.314, 27.066, 14.438], [2.133, 25.176, 15.212], [4.256, 30.389, 14.536], [7.021, 28.602, 15.204], [4.194, 33.812, 14.475], [7.011, 32.103, 15.22], [4.173, 37.244, 14.409], [6.93, 35.608, 15.232], [4.145, 40.572, 14.394], [6.966, 39.031, 15.222], [5.954, 26.237, 17.678], [3.335, 24.367, 17.846], [6.377, 22.919, 17.89], [5.332, 29.374, 17.632], [3.073, 27.492, 17.568], [4.865, 32.482, 17.461], [2.421, 30.705, 17.734], [4.527, 35.705, 17.394], [1.972, 34.016, 17.807], [4.268, 38.991, 17.317], [7.208, 37.354, 17.849], [3.908, 21.239, 17.253], [6.862, 40.695, 17.877], [5.198, 24.18, 20.31], [2.624, 22.56, 20.31], [5.627, 20.939, 20.31], [4.769, 27.421, 20.31], [2.195, 25.801, 20.31], [4.34, 30.663, 20.31], [7.343, 29.042, 20.31], [3.911, 33.904, 20.31], [6.914, 32.283, 20.31], [3.482, 37.145, 20.31], [6.485, 35.525, 20.31], [3.053, 40.386, 20.31], [6.056, 38.766, 20.31], [5.913, 25.801, 22.903], [3.339, 24.18, 22.903], [6.342, 22.56, 22.903], [5.484, 29.042, 22.903], [2.91, 27.421, 22.903], [5.055, 32.283, 22.903], [2.481, 30.663, 22.903], [4.626, 35.525, 22.903], [2.052, 33.904, 22.903], [4.197, 38.766, 22.903], [7.2, 37.145, 22.903], [3.768, 20.939, 22.903], [6.771, 40.386, 22.903]]}, "work_of_adhesion_is_capped": "The calculated work to part is larger than the metal's own work of cohesion, so the work of adhesion is the latter. The work to part is the interface's, and a margin of under about 0.1 J/m² doesn't settle which would break first.", "notes_on_the_results": {"warnings": ["The first layer's atoms have moved sideways against one another by 0.6 Å in rms, so that layer has turned or rearranged under the rest of the film, and the results are for that structure. In PET-MAD this placing takes 3.39 J/m² to part, against a median of 3.39 for all 16.", "The ceramic's top, from which the height is taken, is at its highest Si, and 0.26 Å above the bare face's. Of the atoms in its outer 1 Å, 6 of 6 Si have risen by 0.11 to 0.26 Å and 9 of 11 Pd have risen by 0.10 to 0.23 Å. The rest have kept their heights within 0.1 Å.", "The ceramic itself would cleave for less than the work of adhesion, at 2.87 J/m².", "By PET-MAD's energies of known phases, these two would react, by 0.65 eV an atom. This is their contact before any new phase has grown."]}, "run_times": ["search of a film's placings with PET-MAD (124 atoms): 85 s on 16 vCPUs (AMD EPYC).", "r²SCAN+rVV10 relaxation of a slab, 5 runs (52 to 124 atoms): 51 to 1,242 s each on 16 vCPUs (Intel Xeon)."]}